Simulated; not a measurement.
{"formula": "BaTlInAs2", "space_group": "C2/m", "property": "effective masses", "method": {"name": "r²SCAN+rVV10 without spin–orbit coupling or phonons, as the bare bands' conductivity masses, averaged over each edge's carriers at 300 K", "program": "The DFT code and BoltzTraP2 26.3.1"}, "notes": ["A carrier's mass is the harmonic mean over directions.", "The distance to the next band is the least at one k-point, among the states within 0.1 eV of the edge.", "Coordinates of k are in the reciprocal axes of the conventional cell."], "caution": "Some of these results are doubtful; see the notes after them.", "values": {"electron_mass_mₑ": 0.54, "electron_masses_by_direction_mₑ": {"at 7° from c": 0.36, "along b": 0.46, "at 7° from the normal to the bc plane": 1.7}, "electron_density_of_states_mass_mₑ": 1.0, "effective_density_of_conduction_states_at_300_K_per_cm3": 2.5e+19, "conduction_bottom_at": "zone-boundary point k = (0.5, 0.5, −0.5)", "distance_to_the_next_conduction_band_eV": 1.02, "hole_mass_mₑ": 0.45, "hole_masses_by_direction_mₑ": {"at 14° from the normal to the bc plane": 0.25, "along b": 0.75, "at 14° from c": 0.77}, "hole_density_of_states_mass_mₑ": 0.79, "effective_density_of_valence_states_at_300_K_per_cm3": 1.8e+19, "valence_top_at": "near k = (0, 0.16, 0.5)", "distance_to_the_next_valence_band_eV": 0.6}, "structure": {"cell": {"a": 16.634, "b": 4.464, "c": 9.57, "beta": 121.69}, "sites": [["Ba", "4i", 0.227, 0, 0.2265], ["Tl", "4i", 0.4337, 0, 0.1058], ["In", "4i", 0.0729, 0, 0.4364], ["As", "4i", 0.1209, 0, 0.7543], ["As", "4i", 0.3641, 0, 0.633]], "relaxed_in": "r²SCAN+rVV10", "starting_structure": "a calculated one from the Alexandria database"}, "ground_state": {"method": "r²SCAN+rVV10", "program": "dft", "energy_above_hull_meV_per_atom": 35, "magnetic_order": "none"}, "notes_on_the_results": {"notes": ["The gap of these bands, 0.11 eV, is well under HSE06's with spin–orbit coupling, 0.33, so a light band's mass is probably too light.", "The remaining notes are on the crystal's structure and ground state.", "The crystal's relaxation moved far from the starting structure.", "In r²SCAN+rVV10, a gap as narrow as this crystal's is often half the real one, or less."], "on_the_method": {"known_error": "These bands' gap is far from HSE06's, which our tests don't cover, and a light band's mass can then be off by a factor of two or more."}}, "run_times": {"this_property": ["r²SCAN+rVV10 single point with band energies, 6 runs (10 atoms, 96 k-points): from 6 s (bands at 148 k-points) to 29 s (bands at 320 k-points) on 16 vCPUs, summing to 99 s.", "r²SCAN+rVV10 single point with band energies (10 atoms, 96 k-points, bands at 1 k-point): 24 s on 4 vCPUs (Intel Xeon).", "BoltzTraP2, band interpolation and Boltzmann transport (10 atoms, 2 bands, 689 irreducible k-points): 16 s on 4 vCPUs (AMD EPYC).", "Together these used 29 vCPU-minutes."]}}